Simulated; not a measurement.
{"formula": "LaIr2GaP", "space_group": "P4/nmm", "property": "Mössbauer parameters", "of": {"nucleus": "193Ir"}, "method": {"name": "r²SCAN", "program": "dft", "known_error": "These runs use's own PAW data, which differ from the ground state's."}, "notes": ["Spin–orbit coupling is left out, which can move the gradients at and beside Ir. In our tests it moved some heavy elements' by next to nothing, and Bi's in Bi₂Se₃ by over half."], "structure": {"origin_choice": 2, "cell": {"a": 4.122, "c": 10.404}, "sites": [["La", "2c", 0.25, 0.25, 0.2507], ["Ir", "2a", 0.75, 0.25, 0], ["Ir", "2c", 0.25, 0.25, 0.6507], ["Ga", "2b", 0.75, 0.25, 0.5], ["P", "2c", 0.25, 0.25, 0.872]], "relaxed_in": "r²SCAN", "starting_structure": "a guess, made by putting other elements into another crystal's structure, and relaxing or resizing it with learned potentials"}, "values": {"sites": {"Ir1": {"isomer_shift_mm_per_s": -0.84, "quadrupole_splitting_mm_per_s": -1.02, "Vzz_1e21_V_per_m2": -6.64, "asymmetry": 0, "Vzz_axis": "along c"}, "Ir2": {"isomer_shift_mm_per_s": 0.92, "quadrupole_splitting_mm_per_s": -1.43, "Vzz_1e21_V_per_m2": -9.26, "asymmetry": 0, "Vzz_axis": "along c (towards a neighbouring P)"}}, "mean_isomer_shift_mm_per_s": 0.04}, "ground_state": {"method": "r²SCAN", "program": "dft", "energy_above_hull_meV_per_atom": 23, "magnetic_order": "none"}, "notes_on_the_results": {"notes": ["The parameters are for atoms at rest. Velocities are for the γ ray of 73 keV. The splitting has the sign of eQVzz, for the ground level's tabulated quadrupole moment Q of +751 mb (Stone, IAEA, INDC(NDS)-0833, 2021). A site's number counts its element's sites in the structure's order.", "By Löwdin's projections in the DFT code, Ir1's d orbitals hold 8.04 electrons, and dxy + dx²−y² − (dxz + dyz)/2 − dz² is −0.20, with z along the axis of Vzz; Ir2's d orbitals hold 8.11 electrons, and dxy + dx²−y² − (dxz + dyz)/2 − dz² is +0.13, with z along the axis of Vzz. These counts move charge from anions to cations, so they compare only between sites with like neighbours, and to about 0.03 electron. A positive imbalance makes Vzz more positive, but uneven p orbitals, which aren't counted, often outweigh it.", "The isomer shift is against Ir metal, from the density at the nucleus by a straight line that is fitted to the measured shifts of 7 sites. So few sites make the known error itself unsure, and five of them are complex ions, which we calculated in salts of our own choice."]}, "run_times": {"this_property": ["r²SCAN single point with electric field gradients (10 atoms, 2,250 k-points): 1.8 min on 4 vCPUs (Intel Xeon).", "r²SCAN single point with electric field gradients on a coarser k-mesh as a check (10 atoms, 1,014 k-points): 52 s on 4 vCPUs (Intel Xeon).", "r²SCAN single point (10 atoms, 486 k-points): 29 s on 4 vCPUs (AMD EPYC).", "Together these used 13 vCPU-minutes."]}}